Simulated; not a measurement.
{"formula": "Sb2Te2Se", "space_group": "R-3m", "property": "point defect", "of": {"defect": "V on Sb's site"}, "method": {"name": "HSE06 supercell at one k-point, with the atoms held where r²SCAN+rVV10 left them after a search in PBEsol, and corrected for its size", "program": "VASP 6.6.1, with our DFT code for the band gap and the permittivities, and pydefect 0.10.1 for the correction", "known_error": "Twelve levels of V to Ni in five semiconductors, none an oxide or halide, lay 0.2 eV too near the valence band on average and up to 0.75."}, "notes": ["Where V has a partly filled d or f shell, its levels are less sure, since its structures and spins are r²SCAN's, and a hybrid too can misplace such a shell.", "Only the nearest neighbours are listed, so longer bonds may be left out.", "The remaining notes are on the crystal's structure and ground state.", "The ground state's two gaps alone don't show whether spin–orbit coupling has inverted the bands.", "Without spin–orbit coupling, a narrow gap in r²SCAN+rVV10 of a compound of Sb, Te, Hg or Tl can be too wide as well as too narrow.", "With spin–orbit coupling a gap in r²SCAN+rVV10 is usually too narrow, unless the bands are inverted, so it needn't be nearer the real one than the gap without."], "caution": "Some of these results are doubtful; see the notes after them.", "values": {"host_band_gap_eV": 0.35, "stable_charges": [0, -1], "further_charges_may_be_stable": true, "transition_levels": [{"charges": "0/-1", "above_valence_band_eV": null, "below_conduction_band_eV": null}]}, "structure": {"cell": {"a": 4.199, "c": 30.499}, "sites": [["Sb", "6c", 0, 0, 0.3919], ["Te", "6c", 0, 0, 0.218], ["Se", "3a", 0, 0, 0]], "relaxed_in": "r²SCAN+rVV10", "starting_structure": "a measured one from the Crystallography Open Database"}, "ground_state": {"method": "r²SCAN+rVV10", "program": "our DFT code", "energy_above_hull_meV_per_atom": 0, "magnetic_order": "none"}, "notes_on_the_results": {"notes": ["Charges from +2 to −2 were calculated, in a supercell of 50 atoms whose images lie 11.1 Å apart. There, at one mean-value k-point, away from Γ, VASP relaxed 25 defect structures with PBEsol, and then, with r²SCAN+rVV10, the best at each charge that the defect held. A relaxation stops, often at its first step in the second functional, once it is predicted to gain under 4 meV more in the first or 8 meV in the second, and that gain is counted. One that runs out of steps may have up to 50 meV left. The size correction (after Kumagai and Oba) uses a static permittivity of 20 to 151 by axis, from our DFT code's perturbation theory with r²SCAN. That functional gives this crystal a direct gap of only 0.21 eV, so the permittivity is a rough one, from a coarse k-mesh that avoids the points of high symmetry.", "VASP then ran HSE06 on three of the defect's structures and on the perfect cell, with the atoms held. Those are the states that were stable in r²SCAN or might become so, and the hybrid hasn't tested any other charge. The valence-band top is the perfect cell's highest level, moved by r²SCAN's step from its k-point to the true top, and the gap of 0.3 eV is HSE06's by our DFT code. These values leave out spin–orbit coupling, which narrows the ground state's gap by 0.11 eV.", "As the Fermi level rises through the gap, the defect's charge goes from 0 to −1. (0/−1) isn't settled: at a charge of 0, a further hole may well be held like the one before it, but this method can't show by how much. It isn't known whether the defect can turn positive.", "Counting from the valence-band top, the study from r²SCAN+rVV10's energies, in the same gap, has (0/−1) at 0.07 eV.", "At a charge of −1, with three unpaired electrons and 90% of the atoms' spin on one V, it has 3 Se at 2.70 Å and 3 Te at 2.86 to 2.89 Å, where Sb had 3 Te at 2.98 Å and 3 Se at 3.01 Å.", "In HSE06 some of the charge is in a band at a charge of +1, so that state is left out.", "These further numbers aren't settled. By HSE06's own states, at +1, 0 and −1, (0/−1) lies 0.06 eV inside the valence band.", "The remaining notes are on the crystal's structure and ground state.", "Learned potentials relaxed some other structures of this formula and put them higher, and DFT didn't calculate them, so one may still be lower."]}, "run_times": {"this_property": ["Our DFT code, r²SCAN single point, 2 runs (5 atoms): 6 s (100 k-points) and 8 s (338 k-points) on 4 vCPUs (AMD EPYC).", "Our DFT code, r²SCAN single point with band energies, 4 runs (5 atoms): from 3 s (121 k-points, bands at 4 k-points) to 10 s (169 k-points, bands at 88 k-points) on 4 vCPUs (AMD EPYC), summing to 22 s.", "Our DFT code, HSE06 single point with band energies, 4 runs (5 atoms, 100 k-points): from 37 s (bands at 3 k-points) to 56 s (bands at 4 k-points) on 16 vCPUs (AMD EPYC), summing to 3.1 min.", "Our DFT code, r²SCAN DFPT permittivity and Born charges with their ground state (5 atoms, 64 k-points): 3.5 min on 4 vCPUs (AMD EPYC).", "Our DFT code, r²SCAN DFPT Γ-point phonons with their ground state (5 atoms, 64 k-points): 4.2 min on 4 vCPUs (AMD EPYC).", "pydefect, finite-size charge corrections, 24 runs: 2 to 3 s each on 4 vCPUs, summing to 58 s.", "Its runs, timed or not, include those on the perfect crystal, and the semilocal search for the defect's structures."]}}